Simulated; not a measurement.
{"formula": "SmZn3P3", "space_group": "P6_3/mmc", "property": "band gap under pressure", "method": {"name": "r²SCAN, from cells of slightly less and more volume with the shape and atoms relaxed, at 0 K", "program": "our DFT code", "known_error": "In our tests of r²SCAN on nine mostly stiff crystals without moments, the gap's dE/d ln V was on average 1.0 eV from the measured one and its dE/dP 7 meV per GPa, though a soft crystal's error per GPa can be many times that; none of those tests used our PAW files with 4f in the core."}, "notes": ["With 4f held in the core, the band edges are those of the other electrons, and the real crystal may have a 4f level between them.", "The remaining notes are on the crystal's structure and ground state.", "Sm is calculated as trivalent, with its 4f electrons held in the core, so their moment and levels are left out. Its PAW file is pslibrary's, regenerated with an added f projector that was set by agreement with VASP.", "Sm's empty 4f level may really lie below the conduction band, and narrow the gap."], "caution": "Some of these results are doubtful; see the notes after them.", "values": {"gap_slope_with_pressure_meV_per_GPa": -30.8, "gap_slope_with_log_volume_eV": 2.51, "least_direct_gap_slope_with_log_volume_eV": 0.42, "hydrostatic_bulk_modulus_GPa": 81.5}, "structure": {"cell": {"a": 4.001, "c": 19.919}, "sites": [["Sm", "2a", 0, 0, 0], ["Zn", "2c", "1/3", "2/3", 0.25], ["Zn", "4f", "1/3", "2/3", 0.6296], ["P", "2d", "1/3", "2/3", 0.75], ["P", "4f", "1/3", "2/3", 0.087]], "relaxed_in": "r²SCAN", "starting_structure": "a calculated one from the Materials Project"}, "ground_state": {"method": "r²SCAN", "program": "our DFT code", "energy_above_hull_meV_per_atom": 0, "band_gap_eV": 0.26, "magnetic_order_without_4f_moments": "none"}, "notes_on_the_results": {"notes": ["With 1% less and more volume (steps of 0.01 in ln V), and the shape and atoms relaxed, the pressure changes by +0.83 and −0.80 GPa, which is a bulk modulus of 81.5 GPa. Each 1% of volume changes a by 0.29% and c by 0.41%.", "The r²SCAN gap changes by −25 meV when squeezed and by +25 meV when stretched, so dE/d ln V is 2.51 eV and dE/dP is −30.8 meV per GPa.", "The least direct gap changes by −5 meV when squeezed and by +4 meV when stretched, so its dE/d ln V is 0.42 eV and its dE/dP is −5.2 meV per GPa.", "Its elastic constants didn't settle whether the structure is mechanically stable, and these results are for it with its symmetry kept.", "A slope of under 1 eV in the volume is within the method's error, so even its sign is unsure.", "The remaining notes are on the crystal's structure and ground state.", "In r²SCAN, a gap as narrow as this crystal's is often half the real one, or less."]}, "run_times": {"this_property": ["Our DFT code, r²SCAN relaxation in a fixed cell, 5 runs (14 atoms, 162 k-points): from 6 s (1 step) to 14 s (4 steps) on 16 vCPUs (AMD EPYC), summing to 52 s.", "Our DFT code, r²SCAN single point with band energies, 3 runs (14 atoms, 128 k-points, bands at 67 k-points): 8 to 10 s each on 16 vCPUs (AMD EPYC), summing to 27 s.", "Together these used 21 vCPU-minutes."]}}